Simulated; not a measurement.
{"fragment": "CH3NHCH", "formula": "C2H5N", "face": "Mo(110)", "about": "Part of a network of reactions for the thermal atomic layer deposition of Mo on itself. The slab was cut from the crystal at rev-vdW-DF2's lattice (a = 3.149 Å), and is 6.7 Å thick, with its lowest 50% of atoms held. In rev-vdW-DF2's tests of this slab with Cl, CO and an adatom, a finer k-mesh than the energies' moved an energy of adsorption by up to 0.03 eV (1.5%), a wider cell (where the site was the same) by 0.02 eV (0.8%), and more held layers by 0.02 eV (0.9%), where the percentages are of those energies' mean size. ", "method": "Plane-wave PAW DFT. rev-vdW-DF2 made the structures and vibrations, from starts that learned potentials proposed, and r²SCAN+rVV10, optB88-vdW and RPBE are single points on those structures. optB88-vdW is close kin to rev-vdW-DF2, so their agreement shows little, and RPBE has no dispersion, so it binds large fragments too weakly. A star marks what is adsorbed. Each fragment is alone in its cell on a clean face, where a film that grows is crowded and rough. Energies are electronic, with no zero-point energy unless they say so. The slab is Mo64, with its lowest 32 atoms held, in a cell of 1.12 nm² by 25 Å, with a dipole correction. Its k-mesh is 2×2 shifted for structures and 3×3 for energies, which are extrapolated from a Gaussian smearing of 0.2 eV. Each energy had a search for lower electronic states. rev-vdW-DF2's also tested for a magnet, and the other methods have spin only where it found one. Free molecules and solids were relaxed in rev-vdW-DF2 too, in cells and meshes of their own, and each method has one cutoff for them and the slab. Atoms count as bonded within 1.22 times the sum of their covalent radii plus 0.1 Å, and hollows of different stacking aren't told apart. Wavenumbers are with the slab held still, so by the reduced mass the stretch of a bond to one of its atoms is too low, by up to about half where that atom is much the lighter.", "search": "The learned potential PET-MAD relaxed 112 starts, which were made by docking it at random sites. It then tried 64 changes to the lowest. Another learned potential relaxed 144 more starts. DFT relaxed 5 of the proposed structures.", "known_errors": ["Against 9 binding energies of H, O and small molecules on Ru, Rh and Ir, derived from measurements, the mean absolute error was 0.33 eV (29% of the mean size) in rev-vdW-DF2, 0.49 (43%) in r²SCAN+rVV10, 0.33 (29%) in optB88-vdW and 0.29 (25%) in RPBE. In rev-vdW-DF2, all of them were too strong. RPBE's error is mostly that of NH₃ and two alkanes, which it binds too weakly or not at all. In rev-vdW-DF2, 7 differences between them of over 0.2 eV (0.61 on average) were 25% off, and 100% had the right sign. So rev-vdW-DF2 missed our pass mark (0.2 eV and 25%, with differences under 50% off and 85% right in sign). Trends between faces are barely tested. No measured case had a halogen, a precursor or a large ligand, or was on Mo or a compound.", "A random 75 early fragments were searched again, about three times as hard and from another seed. In rev-vdW-DF2 that found a state over 0.1 eV lower (3% of a mean formation energy) in 6 of them, by at most 0.8 eV. The larger ones among them had had about 50 to 65 starts on PET-MAD, where later ones have 112."], "formation_energy_eV": {"reaction": "2 CH4(g) + NH3(g) → CH3NHCH* + 3 H2(g)", "rev-vdW-DF2": 0.95, "r²SCAN+rVV10": 1.11, "optB88-vdW": 0.99, "RPBE": 2.15, "range": "1.20 eV, 92% of their mean size (0.16 eV without RPBE)", "signs": "agree"}, "in_rev-vdW-DF2": {"bonded": "C to 3 Mo; H to 1 Mo; N to 1 Mo", "bonds_to_the_slab_Å": {"C1–Mo(s)": [2.14, 2.22, 2.27], "H2–Mo(s)": [2.05], "N3–Mo(s)": [2.25]}, "own_bonds_Å": {"C1–H2": 1.16, "C1–N3": 1.44, "N3–H4": 1.02, "N3–C5": 1.47, "C5–H6": 1.1, "C5–H7": 1.1, "C5–H8": 1.1}, "bader_charge_e": -0.65, "bader_charges_e": {"C1": -0.35, "H2": -0.03, "N3": -1.04, "H4": 0.38, "C5": 0.3, "H6": 0.04, "H7": 0.02, "H8": 0.02}, "work_function_eV": {"clean": 4.84, "with_it": 4.08}, "d_band_centre_of_the_bonded_atoms_when_clean_eV": -0.21, "largest_move_of_a_slab_atom_Å": 0.12, "wavenumbers_cm-1": "81 131 189 245 276 347 384 542 602 787 932 1074 1098 1137 1302 1362 1393 1421 1436 2373 2918 2984 3034 3370", "poses_and_their_eV_above_it_on_the_structures_mesh": [["C to 3 Mo; H to 1 Mo; N to 1 Mo", 0.0], ["C to 3 Mo; H to 1 Mo; N to 1 Mo", 0.04], ["C to 3 Mo; H to 1 Mo; N to 1 Mo", 0.05], ["C to 3 Mo; N to 1 Mo", 0.1], ["C to 3 Mo; H to 1 Mo; N to 1 Mo", 0.15]], "structure_Å": "C1 0.00 0.00 1.49; H2 -0.89 -0.54 2.00; N3 0.35 1.16 2.27; H4 1.31 1.12 2.62; C5 -0.59 1.67 3.28; H6 -0.26 2.66 3.62; H7 -0.65 0.98 4.14; H8 -1.59 1.77 2.83; Mo(s) 1.32 -0.88 0.05; Mo(s) 0.28 1.78 0.11; Mo(s) -1.51 -0.77 0.06"}, "run_times": ["a search for a fragment's poses with the learned potential PET-MAD (72 atoms): 277 s on 16 vCPUs (AMD EPYC).", "relaxations with a learned potential, and not DFT (72 atoms): 21 s on one shared H100.", "rev-vdW-DF2 relaxation of a slab, 6 runs (64 to 72 atoms): 29 to 319 s each on 16 vCPUs (AMD EPYC, Intel Xeon).", "rev-vdW-DF2 single point on a slab, with a search for lower electronic states, 3 runs (64 to 72 atoms): 20 to 1,237 s each on 16 vCPUs (AMD EPYC, Intel Xeon).", "r²SCAN+rVV10 single point on a slab, with a search for lower electronic states, 2 runs (64 to 72 atoms): 148 to 166 s each on 16 vCPUs (AMD EPYC).", "optB88-vdW single point on a slab, with a search for lower electronic states, 2 runs (64 to 72 atoms): 41 to 52 s each on 16 vCPUs (AMD EPYC).", "RPBE single point on a slab, with a search for lower electronic states, 2 runs (64 to 72 atoms): 42 to 45 s each on 16 vCPUs (AMD EPYC).", "rev-vdW-DF2 force constants of an adsorbate by finite differences in the DFT code, 2 runs (72 atoms): 531 to 1,492 s each on 16 vCPUs (Intel Xeon)."]}